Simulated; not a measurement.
{"formula": "Pb2O3", "space_group": "R-3", "property": "dielectric response", "method": {"name": "r²SCAN perturbation theory, at 0 K", "program": "dft", "known_error": "In our tests of r²SCAN on salts of Pb or Bi, without spin–orbit coupling, the static permittivity was typically 17% from the measured one and up to 68% (12 crystals), and no electronic permittivity under 10 was compared with a measurement."}, "notes": ["The indices and the reflectance, at normal incidence, hold well below the gap and above the vibrations, and the polarisability is by Clausius and Mossotti's relation. A single permittivity is a mean over directions, and the single index and the reflectance follow from the mean electronic permittivity. The principal indices are listed lowest first, and the birefringence is their spread.", "Tensors have x along a and y in the plane of a and b, and a Born tensor is that of the atom at its site's listed position, with a row for each direction of the field. An element's sites are numbered in the structure's order.", "The listed frequencies are harmonic, at Γ and transverse, with each degenerate set given once. Stability away from Γ wasn't calculated.", "The remaining notes are on the crystal's structure and ground state.", "The gap in r²SCAN is typically 20 to 30% too narrow, by our tests."], "caution": "Some of these results are doubtful; see the notes after them.", "values": {"static_permittivity": 12.8, "electronic_permittivity": 5.37, "ionic_permittivity": 7.39, "refractive_index": 2.32, "principal_refractive_indices": [2.201, 2.372, 2.372], "birefringence": 0.172, "reflectance_below_the_gap": 0.158, "electronic_polarisability_Å3_per_formula_unit": 12.6, "static_permittivity_tensor": [[13.8, 0, 0], [0, 13.8, 0], [0, 0, 10.6]], "electronic_permittivity_tensor": [[5.63, 0, 0], [0, 5.63, 0], [0, 0, 4.84]], "born_charges_e": [{"site": "Pb1", "mean": 2.86, "tensor": [[2.98, 0.01, 0], [-0.01, 2.98, 0], [0, 0, 2.62]]}, {"site": "Pb2", "mean": 4.16, "tensor": [[4.69, -0.08, 0], [0.08, 4.69, 0], [0, 0, 3.12]]}, {"site": "O", "mean": -2.34, "tensor": [[-2.39, 0.27, 0.72], [0.22, -2.72, -0.86], [0.57, -0.69, -1.91]]}], "infrared_active_frequencies_cm-1": [100, 114, 222, 249, 379, 409, 443, 493], "permittivity_that_each_adds": [0.99, 0.3, 2.41, 0.17, 1.26, 1.51, 0.76, 0.0], "other_optical_frequencies_cm-1": [79, 83, 96, 145, 205, 256, 365, 434, 490, 557], "highest_polar_longitudinal_frequency_cm-1": 541}, "measured": ["Measured on Pb2O3 (P21/c): static permittivity 15 (powder, 300 K, dielectric measurement)."], "structure": {"cell": {"a": 5.693, "c": 19.052}, "sites": [["Pb", "6c", 0, 0, 0.1173], ["Pb", "6c", 0, 0, 0.3356], ["O", "18f", 0.0042, 0.3578, 0.938]], "relaxed_in": "r²SCAN", "starting_structure": "a calculated one from the Open Quantum Materials Database"}, "ground_state": {"method": "r²SCAN", "program": "dft", "energy_above_hull_meV_per_atom": 30, "magnetic_order": "none"}, "notes_on_the_results": {"notes": ["The k-mesh may be coarse for the vibrations. It wasn't refined further, since a small error in their forces would change the static permittivity by under 4%.", "Of the 7.39 that the ions add to the mean permittivity, 2.41 comes from the vibration at 222 cm⁻¹ (kinetic energy 94% O), 1.51 from that at 409 cm⁻¹ (94% O) and 1.26 from that at 379 cm⁻¹ (98% O). The lowest vibration that adds 0.1 or more is at 100 cm⁻¹ (78% Pb and 22% O), and adds 0.99. The polar vibrations' mean frequency, weighted by what each adds and taken over inverse squares, is 194 cm⁻¹.", "The lowest optical vibration's kinetic energy is 97% Pb, and the highest one's 99% O.", "The structure's symmetry forbids piezoelectricity.", "The remaining notes are on the crystal's structure and ground state.", "Another structure of this formula, one from the Materials Project in space group P2_1/c, lies 21 meV per atom below the crystal."]}, "run_times": {"this_property": ["r²SCAN DFPT Γ-point phonons, permittivity and Born charges with their ground state (10 atoms, 98 k-points, further k-points of its own for the field's response): 25 s on 16 vCPUs (AMD EPYC)."]}}